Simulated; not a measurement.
{"formula": "CaFeCuC", "space_group": "P4/nmm", "property": "magnetic ground state among collinear orders", "method": {"name": "r²SCAN", "program": "dft", "known_error": "On metals of V to Ni other than oxides and halides in our tests, it told rightly whether a magnet has a net moment or is an antiferromagnet in 82 of 96, made strong magnets' net moments 14% too large on average, and gave moments to 13 of 22 that have no magnetic order. Its competing phases and elements may have used any of our builds. Put on one zero, their energies agreed within 0.13 meV per atom in nine of ten, but about one magnetic run in fifty ended in another state."}, "notes": ["The moments are spins alone, and a site's is that within a sphere whose radius is about 0.4 of its atom's shortest bond.", "r²SCAN puts the magnetic metals Cr, Fe and Co too low in energy beside many of their compounds, so one that has been made can seem unstable, most of all where that element is among its competing phases.", "Plain r²SCAN's moments in the antiferromagnetic metals that we tested were about right where the measured ones are large, but 1 to 2 μB too high where those are about 2 μB or less. Plain r²SCAN also gives moments, small or large, to many metals that have no magnetic order."], "caution": "Some of these results are doubtful; see the notes after them.", "structure": {"origin_choice": 2, "cell": {"a": 3.434, "c": 9.851}, "sites": [["Ca", "2c", 0.25, 0.25, 0.2471], ["Fe", "2a", 0.75, 0.25, 0], ["Cu", "2b", 0.75, 0.25, 0.5], ["C", "2c", 0.25, 0.25, 0.9148]], "relaxed_in": "r²SCAN", "starting_structure": "a calculated one from the Alexandria database"}, "values": {"magnetic_order": "antiferromagnetic", "kind_of_order_is_decided_in_this_method": false, "net_moment_μB_per_formula_unit": 0.0, "site_moments_μB": {"Fe": [0.9, -0.9]}, "list_of_orders": [{"order": "the ground state's order (spins opposed in all of the Fe–Fe pairs at 2.41 Å and none at 9.88 Å)", "energy_meV_per_magnetic_atom": -5.8}, {"order": "spins opposed in all of the Fe–Fe pairs at 2.41 Å and half at 9.88 Å", "energy_meV_per_magnetic_atom": -5.8}, {"order": "spins opposed in 1/4 of the Fe–Fe pairs at 2.41 Å and all at 9.88 Å (0.4 μB on Fe)", "energy_meV_per_magnetic_atom": -3.3}, {"order": "spins opposed in half of the Fe–Fe pairs at 2.41 Å and none at 9.88 Å (0.5 μB on Fe)", "energy_meV_per_magnetic_atom": -1.6}, {"order": "parallel spins (0.2 μB on Fe)", "energy_meV_per_magnetic_atom": 0}]}, "ground_state": {"method": "r²SCAN", "program": "dft", "energy_above_hull_meV_per_atom": 204}, "notes_on_the_results": {"notes": ["By their coarse meshes of k-points, the list's energies can be several meV off.", "The magnetic order is undecided, since the lowest states are too close to rank with confidence. One of them has a net moment of 0.5 μB per formula unit, and the values are for another. Spins are opposed in all of the Fe–Fe pairs at 2.43 Å and in none at 3.43 Å. The spins form alternating (100) layers, 1.7 Å apart. DFT often gives a metal weak moments that the real one lacks, so this one's may not be real.", "This is the lowest state found from 17 collinear starts. The list's distances and energies, per Fe, are from rougher runs with fewer k-points, on the structure relaxed from parallel spins. With the two compared states relaxed and with the full k-points, this state lies 1.0 meV per Fe below parallel spins. The list leaves out further states, from −0.7 up."]}}